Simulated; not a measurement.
{"formula": "La3SnSb", "space_group": "Cmmm", "property": "relaxed structure and formation energy", "method": {"name": "r²SCAN+rVV10", "program": "dft"}, "notes": ["A learned potential took the relaxation's first steps, and DFT finished it. No distortion of lower symmetry was looked for, except any that an order of spins or orbitals brings, so the crystal may be unstable against one.", "The values with spin–orbit coupling rest on a further run, with no atom moved. All the others leave it out.", "The hull is built from a list of measured and predicted phases of these elements, in the same method. Most of those were relaxed by a learned potential and then loosely by DFT, which in a few left the potential's cell as it was.", "The states at the Fermi level are averaged over about 0.1 eV.", "A label such as La1 counts that element's sites, in the structure's order.", "The formation energy is relative to double hcp La, grey Sn and rhombohedral Sb.", "Our list of phases has no other structure of this formula, so none was compared."], "structure": {"cell": {"a": 12.107, "b": 12.323, "c": 4.443}, "sites": [["La", "4e", 0.25, 0.25, 0], ["La", "4h", 0.1553, 0, 0.5], ["La", "4j", 0, 0.3464, 0.5], ["Sn", "4g", 0.3536, 0, 0], ["Sb", "4i", 0, 0.1493, 0]], "relaxed_in": "r²SCAN+rVV10", "before_relaxation": {"source": "a calculated one, made by putting other elements into a structure from the Materials Project or the Crystallography Open Database and relaxing it with the learned potential PET-OMat", "space_group": "Cmmm", "cell": {"a": 12.092, "b": 12.383, "c": 4.452}, "sites": [["La", "4e", 0.25, 0.25, 0], ["La", "4h", 0.1554, 0, 0.5], ["La", "4j", 0, 0.3422, 0.5], ["Sn", "4g", 0.3565, 0, 0], ["Sb", "4i", 0, 0.147, 0]]}}, "values": {"formation_energy_eV_per_atom": -1.058, "energy_above_hull_meV_per_atom": 21, "cohesive_energy_eV_per_atom": 4.85, "band_gap_eV": 0.0, "states_at_fermi_level_per_eV_per_atom": 0.35, "unenhanced_sommerfeld_coefficient_mJ_per_K2_per_mol_of_atoms": 0.84, "density_g_per_cm3": 6.59, "volume_Å3_per_atom": 33.14, "magnetic_order": "none", "formation_energy_with_spin_orbit_eV_per_atom": -1.062, "band_gap_with_spin_orbit_eV": 0.0, "states_at_fermi_level_with_spin_orbit_per_eV_per_atom": 0.35, "dimensions_of_bonding": 3, "is_polar": false, "nearest_neighbours_Å": {"La–Sb": 3.27, "La–Sn": 3.27}, "neighbours": {"La1": "2 Sb at 3.27 Å, 2 Sn at 3.33 Å and 8 La (4 at 3.94 and 4 at 3.97 Å)", "La2": "2 Sn at 3.27 Å, 4 Sb at 3.44 Å and 5 La (1 at 3.76 and 4 at 3.97 Å)", "La3": "2 Sb at 3.29 Å, 4 Sn at 3.41 Å and 5 La (1 at 3.79 and 4 at 3.94 Å)", "Sn": "8 La (2 at 3.27, 2 at 3.33 and 4 at 3.41 Å) and 1 Sn at 3.55 Å", "Sb": "8 La (2 at 3.27, 2 at 3.29 and 4 at 3.44 Å)"}, "shortest_distances_of_other_pairs_Å": {"Sb–Sb": 3.68}, "lowest_mixture_of_other_formulas": [{"formula": "La4Sn2Sb", "space_group": "I-42d", "share_of_atoms": 0.7, "formation_energy_eV_per_atom": -1.074, "structure_is_from": "Alexandria"}, {"formula": "La2Sb", "space_group": "I4/mmm", "share_of_atoms": 0.3, "formation_energy_eV_per_atom": -1.091, "structure_is_from": "the Materials Project"}], "energy_above_that_mixture_meV_per_atom": 21}, "notes_on_the_results": {"notes": ["No lower state came from starting with parallel spins."], "on_the_method": {"known_error": "On compounds with a large volume per atom in our tests, it missed measured formation enthalpies by 0.06 eV per atom and volumes by 1.7% on average. Its competing phases and elements may have used any of our builds. Put on one zero, their energies agreed within 0.13 meV per atom in nine of ten, but about one magnetic run in fifty ended in another state."}}, "run_times": {"relaxation_and_ground_state": ["r²SCAN+rVV10 single point, 4 runs (10 atoms): from 13 s (90 k-points, light settings) to 34 s (45 k-points, spin-polarised) on 4 vCPUs (AMD EPYC), summing to 97 s.", "r²SCAN+rVV10 single point (10 atoms, 256 k-points): 11 s on 16 vCPUs (AMD EPYC).", "r²SCAN+rVV10 relaxation (10 atoms, 108 k-points, 5 steps): 15 s on 16 vCPUs (AMD EPYC).", "r²SCAN+rVV10 single point with band energies (10 atoms, 168 k-points, bands at 118 k-points): 20 s on 16 vCPUs (AMD EPYC).", "r²SCAN+rVV10 single point with density of states (10 atoms, 64 k-points, 512-point k-mesh for the density of states): 15 s on 16 vCPUs (AMD EPYC).", "r²SCAN+rVV10+SOC single point with density of states (10 atoms, 64 k-points, 512-point k-mesh for the density of states): 49 s on 16 vCPUs (AMD EPYC).", "Together these used 36 vCPU-minutes."]}}